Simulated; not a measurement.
{"formula": "Ba2PtAu", "space_group": "P2_1/m", "property": "plasma frequency and Fermi velocity", "method": {"name": "r²SCAN", "program": "The DFT code and BoltzTraP2 26.3.1", "known_error": "In our tests on 28 metals, its plasma frequencies missed the measured ones by 13% in the median and were mostly too high, most of all in the magnets Fe and FeSn, at 1.7 and 2.6 times the measured."}, "notes": ["BoltzTraP2 interpolated the bands from 1691 irreducible k-points. The sums over the Fermi surface are at 300 K, without spin–orbit coupling. The plasma frequency is Drude's, unscreened. All electrons are taken to have one mean free path λ, which isn't calculated. Correlations that make electrons heavier are left out."], "structure": {"cell": {"a": 6.413, "b": 4.749, "c": 8.84, "beta": 110.57}, "sites": [["Ba", "2e", 0.221, 0.25, 0.4376], ["Ba", "2e", 0.2314, 0.25, 0.9249], ["Pt", "2e", 0.6529, 0.25, 0.2876], ["Au", "2e", 0.6584, 0.25, 0.7884]], "relaxed_in": "r²SCAN", "starting_structure": "a calculated one from the Alexandria database"}, "values": {"plasma_frequency_eV": 3.71, "rms_fermi_velocity_1e5_m_per_s": 5.54, "resistivity_times_mean_free_path_1e-16_ohm_m2": 21.1, "lowest_plasma_frequency_eV": 3.29, "highest_plasma_frequency_eV": 3.98, "resistivity_times_mean_free_path_along_best_axis_1e-16_ohm_m2": 19.1, "resistivity_times_mean_free_path_along_worst_axis_1e-16_ohm_m2": 26.3}, "ground_state": {"method": "r²SCAN", "program": "dft", "energy_above_hull_meV_per_atom": 6, "magnetic_order": "none"}, "notes_on_the_results": {"notes": ["The plasma frequency is 3.98 eV along b, 3.82 at 8° from c and 3.29 at 8° from the normal to the bc plane, with a root mean square of 3.71. On their own k-mesh, these sums have 0.54 states per eV and atom at the Fermi level.", "The resistivity times λ is 19.1 × 10⁻¹⁶ Ω m² along b, 19.2 at 7° from c and 26.3 at 7° from the normal to the bc plane, with a harmonic mean of 21.1."]}, "run_times": {"this_property": ["r²SCAN single point with band energies, 8 runs (8 atoms, 200 k-points): from 16 s (bands at 93 k-points) to 34 s (bands at 320 k-points) on 16 vCPUs, summing to 2.8 min.", "BoltzTraP2, band interpolation and Boltzmann transport, 4 runs (8 atoms, 4 bands): from 5 s (93 irreducible k-points) to 17 s (1,691 irreducible k-points) on 4 vCPUs (AMD EPYC), summing to 33 s.", "Together these used 47 vCPU-minutes."]}}